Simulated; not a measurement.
{"formula": "RbLiCrO4", "space_group": "P31c", "property": "spin–orbit splittings at the band edges", "method": {"name": "r²SCAN with spin–orbit coupling", "program": "dft", "known_error": "In our tests on 11 semiconductors with no atom heavier than tellurium, r²SCAN's split-off energies were typically 5% under the measured ones (in Carrier and Wei, arXiv:cond-mat/0403409), while its gaps are usually too narrow, and its spin splittings have had only one test against measurement (Sakano et al., arXiv:1205.3005)."}, "notes": ["The bands, and so the gap, were made self-consistent with spin–orbit coupling, with no atom moved.", "The remaining notes are on the crystal's structure and ground state.", "In a chromate or an alkali metal's vanadate, the gap in r²SCAN can be too wide, as four were by 15 to 23% in our tests."], "structure": {"cell": {"a": 5.365, "c": 9.187}, "sites": [["Rb", "2a", 0, 0, 0], ["Li", "2b", "1/3", "2/3", 0.1849], ["Cr", "2b", "1/3", "2/3", 0.7966], ["O", "2b", "1/3", "2/3", 0.9753], ["O", "6c", 0.0371, 0.3841, 0.7397]], "relaxed_in": "r²SCAN", "starting_structure": "a calculated one from the Materials Project"}, "values": {"r²SCAN_gap_without_the_coupling_eV": 3.27, "r²SCAN_gap_with_the_coupling_eV": 3.26, "valence_top_at": "Γ", "conduction_bottom_at": "M", "valence_spin_splitting_meV": 0, "valence_spin_splitting_coefficient_α_eV_Å": "under 0.05", "conduction_spin_splitting_meV": 0, "conduction_spin_splitting_coefficient_α_eV_Å": "under 0.05"}, "ground_state": {"method": "r²SCAN", "program": "dft", "energy_above_hull_meV_per_atom": 0, "magnetic_order": "none"}, "notes_on_the_results": {"notes": ["Without the coupling, neither edge is a threefold level that lies clear of the other bands, so no split-off energy is given.", "Spins at the valence edge: the band's two branches lie within 1 meV of each other. Near Γ they have no splitting that is linear in k, or one with a coefficient under 0.05 eV Å.", "Spins at the conduction edge: the band's two branches lie within 1 meV of each other. Near M they have no splitting that is linear in k, or one with a coefficient under 0.05 eV Å. The fit gives about 0.012, which is too small to be resolved here."]}, "run_times": {"this_property": ["r²SCAN+SOC single point with band energies (14 atoms, 48 k-points, with a search for the band edges over many further k-points): 25 s on 16 vCPUs (AMD EPYC)."]}}